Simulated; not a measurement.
{"formula": "La3CoIn3Sn2", "space_group": "P-62m", "property": "orbital make-up of the electronic states", "method": {"name": "r²SCAN, with Löwdin's projections of the states", "program": "our DFT code", "known_error": "In our tests on 61 crystals, our DFT code and VASP agreed within 0.05 eV on a centre and 1 point on a share nine times in ten, but another choice of orbitals often changes a share by 10 to 60% of itself, and typically moves a centre by 0.1 eV, or by 0.3 for an early metal's d and 0.7 for a metal's p."}, "notes": ["Our DFT code projects the states on free atoms' orbitals, made orthogonal by Löwdin's method, and our own script averages over energy, so counts and shares are approximate.", "A shell's centre is the mean energy of the middle 80% of its filled states, over all its element's atoms, and its marks are the means around their 10% and 90% points. Its count includes its share of the bonds, so a formally empty shell has one too.", "Energies are from the Fermi level, and states are counted down to −12 eV, or −17 for La 5d, In 5s, In 5p, Sn 5s and Sn 5p. A shell may have gaps between its marks, so its centre is a mean and needn't be a level. Weight in a distant band can pull a mark far out, and the centre too.", "Densities of states are of both spins, and are converged to about 5%, except beside narrow peaks and in dips. Those at the Fermi level are averaged over about 0.1 eV, so beside a steep edge they take in its tail.", "The rest of the states lies in shells that aren't named, such as most elements' outer s, or in no orbital, as between the atoms. Most metals' empty p shells aren't projected on, so their neighbours' counts and shares take in part of that weight.", "The d shell of La is wide enough to take in part of the neighbours' states, so its weight in the filled states and at the Fermi level can be too high.", "The f shell of La is empty in the free atom, so its count is mixed in from other states, and its weight in the filled states and at the Fermi level depends much on the projection.", "These states are calculated without spin–orbit coupling, which would split In 5p and Sn 5p.", "The remaining notes are on the crystal's structure and ground state.", "r²SCAN puts the magnetic metals Cr, Fe and Co too low in energy beside many of their compounds, so one that has been made can seem unstable, most of all where that element is among its competing phases.", "r²SCAN can give a metal moments that are too large, or that the real one lacks, and can choose the wrong order."], "structure": {"cell": {"a": 7.798, "c": 4.567}, "sites": [["La", "3f", 0.3851, 0, 0], ["Co", "1a", 0, 0, 0], ["In", "3g", 0.7711, 0, 0.5], ["Sn", "2d", "1/3", "2/3", 0.5]], "relaxed_in": "r²SCAN", "starting_structure": "a guess, made by putting other elements into a known structure and scaling its cell"}, "values": {"filled_shells": {"La 5d": {"electrons_per_atom": 2.2, "centre_eV": -2.07, "lower_mark_eV": -6.3, "upper_mark_eV": -0.5}, "La 4f": {"electrons_per_atom": 0.1, "centre_eV": -1.5, "lower_mark_eV": -4.1, "upper_mark_eV": -0.5}, "Co 3d": {"electrons_per_atom": 7.8, "centre_eV": -1.91, "lower_mark_eV": -3.0, "upper_mark_eV": -0.7}, "In 5s": {"electrons_per_atom": 1.1, "centre_eV": -5.7, "lower_mark_eV": -8.2, "upper_mark_eV": -2.1}, "In 5p": {"electrons_per_atom": 2.0, "centre_eV": -2.73, "lower_mark_eV": -6.9, "upper_mark_eV": -0.8}, "Sn 5s": {"electrons_per_atom": 1.3, "centre_eV": -7.45, "lower_mark_eV": -8.5, "upper_mark_eV": -4.2}, "Sn 5p": {"electrons_per_atom": 2.8, "centre_eV": -2.16, "lower_mark_eV": -5.0, "upper_mark_eV": -0.9}}, "states_at_the_fermi_level_per_eV_per_atom": 0.33, "mean_states_per_eV_per_atom_in_ranges_from_the_fermi_level": {"−1.5 to 0 eV": 0.75, "−0.3 to 0 eV": 0.32, "0 to 0.3 eV": 0.4, "0 to 1.5 eV": 0.7}, "shares_at_the_fermi_level_percent": {"La 5d": 54, "In 5p": 13, "Co 3d": 13, "Sn 5p": 8, "La 4f": 4, "In 5s": 2, "Sn 5s": 1, "the rest": 4}, "states_at_the_fermi_level_per_eV_per_atom_of_its_element": {"La 5d": 0.53, "La 4f": 0.042, "Co 3d": 0.38, "In 5s": 0.022, "In 5p": 0.13, "Sn 5s": 0.008, "Sn 5p": 0.11}}, "ground_state": {"method": "r²SCAN", "program": "our DFT code", "energy_above_hull_meV_per_atom": 51, "magnetic_order": "antiferromagnetic"}, "notes_on_the_results": {"notes": ["Within 1.5 eV of the Fermi level the density of states, per eV and atom and averaged over about 0.1 eV, is highest (1.32) at the lower end of that range. Within 1.5 eV of the Fermi level it is lowest (0.22) at −0.35 eV."]}, "run_times": {"this_property": ["Our DFT code, r²SCAN single point with density of states (18 atoms, 144 k-points, 800-point k-mesh for the density of states, spin-polarised): 79 s on 16 vCPUs (AMD EPYC)."]}}